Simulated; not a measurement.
{"subject": "Diffusion of In in place of Rh, with one Rh vacancy, along the Σ5 (310)[001] symmetric tilt boundary of RhAl (CsCl type)", "series": ["Vacancies, alone or with a guest, diffusing along the Σ5 (310)[001] symmetric tilt boundary of RhAl (CsCl type), in which the moving element changes", "Diffusion of In in place of Rh, with one Rh vacancy, along grain boundaries of RhAl (CsCl type), in which the boundary changes"], "method": "Plane-wave PAW r²SCAN, at a cutoff of 450 eV, with no spin–orbit coupling, zero-point energy, tunnelling or entropy. The periodic cell has 156 sites and one defect, 8.9 Å from its images. Its size is fixed, as are the atoms at its second boundary, 12.7 Å away. The perfect crystal's cell has 128 sites, and meshes that are about as dense. A learned potential proposed the defect's forms and the hops between them, some of several atoms at once, within about 4.5 Å of the boundary. An optimiser of ours then relaxed on r²SCAN's forces the forms that might be lowest, and the forms and saddles of the lowest routes, aiming at 0.03 eV/Å, on 5 k-points and with a Gaussian smearing of 0.25 eV. Those runs had no spin. It passed by those of the host's hops that the potential, corrected by the case's DFT results, put about 0.3 eV or more under their route's top. Hops in which atoms pass from site to site in a ring round the cell, or that take an antisite about half its width from the rest of the defect, were left out. Each relaxed hop was traced from end to end, in steps that move no atom by more than about 1 Å, so a short one may have no points but its ends and its top. No frequencies were calculated. Each energy is a single point on 27 k-points, with a search for lower electronic states, extrapolated from a smearing of 0.15 eV. There the program solves a few k-points and interpolates to the rest, and the search's trials take a coarser mesh. The other methods are such single points on r²SCAN's deciding structures, on 27 k-points, scaled to their own volume of RhAl: PBEsol (360 eV, lengths × 0.9977) and RPBE (360 eV, lengths × 1.0142). Lengths, charges and moments are r²SCAN's. A route is a chain of hops that carries In on without end, at least partly along the named direction, and its migration barrier is its highest point over that defect's lowest form. A guest and its vacancy or extra atom travel together, within about half the cell's width, so routes on which they part are left out. Of the host's atoms only Rh was sent from site to site, so forms and routes with antisites weren't sought, though any that turned up count. They could raise or lower the barrier. Each migration barrier counts from the lowest state in its own cell, so where the boundary binds the mover it can have a higher one than the crystal and still carry more.", "known_errors": "In random cases without a gap, a second search, twice as hard and on another potential, changed the easiest direction's value by 0.03 eV on average (2% of the mean value), and by over 0.1 eV in 4 of 32, and the other direction's by 0.02 eV on average (1% of the mean value), and by over 0.1 eV in 3 of 32. In tests, mostly of metals' grain boundaries, a new search in a cell of about twice the area changed the easiest direction's value by 0.15 eV on average (8% of the mean value), and by over 0.1 eV in 7 of 12, and the other direction's by 0.13 eV on average (6% of the mean value), and by over 0.1 eV in 3 of 11. One ordered boundary or interface at 0 K isn't a real one, which is more disordered and has many routes. ", "lab_check": "Too few measurements could be compared to pass or fail our migration barriers in conducting compounds. The mean error of r²SCAN was 1.56 eV for 3 loosely measured activation energies of guests in films of TiN (205% of their size, with all of ours too high). Such measurements disagree widely, and a film may have open gaps between its grains.", "clean_boundary": {"method": "r²SCAN", "crystal": "CsCl type", "sigma": 5, "disorientation_deg": 36.87, "energy_J_m2": 1.503, "excess_volume_A": 0.47, "work_of_separation_J_m2": 3.5, "roomiest_hole_radius_A": 2.24, "roomiest_hole_radius_in_the_bulk_A": 1.67, "repeat_in_coincidence_cells": 1, "found_by": "A search of 1,000 trials on interatomic potentials, ranked by the learned PET-MAD, varied the grains' slide, the boundary's number of atoms and its repeat, at the crystal's composition. r²SCAN relaxed the lowest candidates, and this is the lowest of those that ended soundly, or the simplest that ties with it."}, "doubts": ["Some of these results are doubtful; see the notes after them."], "in_the_perfect_crystal": [{"defect": "In in place of Rh, with one Rh vacancy", "searched": {"PET-MAD": {"starts": 20, "forms": 5, "paths": 17}, "r²SCAN": {"forms": 4, "paths": 2}}, "forms": [{"form": "A", "In": {"neighbours_A": {"Al": [2.71, 2.71, 2.71, 2.71, 2.71, 2.71, 2.74, 2.74], "Rh": [2.91, 2.91, 2.93, 2.93, 2.99, 2.99]}, "next_atom_beyond_those_A": 4.18, "Voronoi_volume_A3": 14.7, "from_the_nearest_Rh_site_A": 0.06, "Bader_charge_e": -0.3}, "emptiest_Rh_site_before_it_was_emptied": {"neighbours_A": {"Al": [2.58, 2.58, 2.58, 2.58, 2.58, 2.58, 2.58, 2.58], "Rh": [2.98, 2.98, 2.98, 2.98, 2.98, 2.98]}, "next_atom_beyond_those_A": 4.21, "Voronoi_volume_A3": 13.2}, "nearest_atom_to_that_site_now_A": 2.37, "In_to_that_A": 4.16, "over_the_lowest_form_eV": {"r²SCAN": 0.0}}, {"form": "B", "In": {"neighbours_A": {"Al": [2.71, 2.71, 2.71, 2.71, 2.71, 2.71, 2.71, 2.71], "Rh": [2.87, 2.93, 2.93, 2.94, 2.94]}, "next_atom_beyond_those_A": 4.21, "Voronoi_volume_A3": 14.8, "from_the_nearest_Rh_site_A": 0.02, "Bader_charge_e": -0.78}, "emptiest_Rh_site_before_it_was_emptied": {"neighbours_A": {"Al": [2.58, 2.58, 2.58, 2.58, 2.58, 2.58, 2.58, 2.58], "Rh": [2.98, 2.98, 2.98, 2.98, 2.98, 2.98]}, "next_atom_beyond_those_A": 4.21, "Voronoi_volume_A3": 13.2}, "nearest_atom_to_that_site_now_A": 2.48, "In_to_that_A": 3.0, "over_the_lowest_form_eV": {"r²SCAN": 0.09}}], "main_hops": [{"hop": 1, "between_forms": ["B", "B"], "atoms_that_move_A": [["In", 3.02]], "In_at_the_top": {"neighbours_A": {"Al": [2.45, 2.46, 2.47, 2.47]}, "next_atom_beyond_those_A": 3.29, "Voronoi_volume_A3": 18.3, "Bader_charge_e": -0.74}, "top_over_its_two_ends_eV": {"r²SCAN": [2.27, 2.27]}, "top_over_the_lowest_form_eV": {"r²SCAN": 2.36}}, {"hop": 2, "between_forms": ["B", "A"], "atoms_that_move_A": [["Rh", 3.04]], "Rh_at_the_top": {"neighbours_A": {"Al": [2.29, 2.29, 2.37, 2.37]}, "next_atom_beyond_those_A": 3.1, "Voronoi_volume_A3": 17.0, "Bader_charge_e": -1.8}, "top_over_its_two_ends_eV": {"r²SCAN": [3.46, 3.56]}, "top_over_the_lowest_form_eV": {"r²SCAN": 3.56}}], "lowest_route_in_any_direction": {"hops_in_a_repeat": 5, "repeat_A": 2.98, "highest_hop": 2, "migration_barrier_eV": {"r²SCAN": 3.56, "PBEsol": 3.47, "RPBE": 3.09}}}], "at_the_boundary": [{"defect": "In in place of Rh, with one Rh vacancy", "searched": {"PET-MAD": {"starts": 91, "forms": 119, "paths": 245}, "r²SCAN": {"forms": 17, "paths": 13, "further_tops_looked_at": 5}}, "forms": [{"form": "A", "In": {"height_A": 0.01, "neighbours_A": {"Rh": [2.78, 3.18, 3.18, 3.18, 3.2], "Al": [2.84, 2.85, 3.0, 3.0, 3.01, 3.01]}, "next_atom_beyond_those_A": 3.53, "Voronoi_volume_A3": 20.2, "from_the_nearest_Rh_site_A": 1.32}, "emptiest_Rh_site_before_it_was_emptied": {"height_A": 1.29, "neighbours_A": {"Al": [2.47, 2.47, 2.51, 2.51, 2.69, 2.69], "Rh": [2.59, 2.89, 2.92, 2.98, 2.98]}, "next_atom_beyond_those_A": 3.3, "Voronoi_volume_A3": 14.3}, "nearest_atom_to_that_site_now_A": 1.33, "In_to_that_A": 1.33, "over_the_lowest_form_eV": {"r²SCAN": 0.0}}, {"form": "B", "In": {"height_A": 1.12, "neighbours_A": {"Rh": [2.5, 2.89, 2.89, 2.94, 2.94, 3.1], "Al": [2.71, 2.72, 2.74, 2.75, 2.88, 2.91]}, "next_atom_beyond_those_A": 3.81, "Voronoi_volume_A3": 16.2, "from_the_nearest_Rh_site_A": 0.2}, "emptiest_Rh_site_before_it_was_emptied": {"height_A": 1.29, "neighbours_A": {"Al": [2.47, 2.47, 2.51, 2.51, 2.69, 2.69], "Rh": [2.59, 2.89, 2.92, 2.98, 2.98]}, "next_atom_beyond_those_A": 3.3, "Voronoi_volume_A3": 14.3}, "nearest_atom_to_that_site_now_A": 2.4, "In_to_that_A": 3.86, "over_the_lowest_form_eV": {"r²SCAN": 0.76}}, {"form": "C", "In": {"height_A": 1.89, "neighbours_A": {"Al": [2.73, 2.8, 2.81, 2.83, 2.84, 2.84, 2.86, 2.86], "Rh": [2.75, 2.88, 2.96, 3.03, 3.16]}, "next_atom_beyond_those_A": 3.87, "Voronoi_volume_A3": 16.7, "from_the_nearest_Rh_site_A": 0.2}, "emptiest_Rh_site_before_it_was_emptied": {"height_A": 3.06, "neighbours_A": {"Al": [2.5, 2.5, 2.57, 2.57, 2.62, 2.62, 2.64, 2.64], "Rh": [2.92, 2.98, 2.98, 2.98, 3.02, 3.15]}, "next_atom_beyond_those_A": 4.17, "Voronoi_volume_A3": 13.3}, "nearest_atom_to_that_site_now_A": 2.08, "In_to_that_A": 4.23, "over_the_lowest_form_eV": {"r²SCAN": 1.84}}, {"form": "D", "In": {"height_A": 1.84, "neighbours_A": {"Al": [2.66, 2.73, 2.81, 2.81, 2.83, 2.84, 2.87, 2.88], "Rh": [2.72, 2.88, 3.16, 3.16]}, "next_atom_beyond_those_A": 3.86, "Voronoi_volume_A3": 17.0, "from_the_nearest_Rh_site_A": 0.23}, "emptiest_Rh_site_before_it_was_emptied": {"height_A": 2.08, "neighbours_A": {"Al": [2.53, 2.53, 2.57, 2.57, 2.61, 2.61, 2.73, 2.73], "Rh": [2.89, 2.98, 2.98, 3.02, 3.04]}, "next_atom_beyond_those_A": 4.15, "Voronoi_volume_A3": 13.9}, "nearest_atom_to_that_site_now_A": 2.46, "In_to_that_A": 3.0, "over_the_lowest_form_eV": {"r²SCAN": 2.12}}, {"form": "E", "In": {"height_A": 1.48, "neighbours_A": {"Rh": [2.51, 2.7, 2.73, 2.84], "Al": [2.52, 2.73, 2.85, 2.85, 2.94, 3.17]}, "next_atom_beyond_those_A": 3.53, "Voronoi_volume_A3": 18.4, "from_the_nearest_Rh_site_A": 2.3}, "antisites": ["In on Al, 2.5 Å from the empty site"], "atoms_between_sites": ["Al"], "element_of_the_empty_site": "Rh", "emptiest_Rh_site_before_it_was_emptied": {"height_A": 3.06, "neighbours_A": {"Al": [2.5, 2.5, 2.57, 2.57, 2.62, 2.62, 2.64, 2.64], "Rh": [2.92, 2.98, 2.98, 2.98, 3.02, 3.15]}, "next_atom_beyond_those_A": 4.17, "Voronoi_volume_A3": 13.3}, "nearest_atom_to_that_site_now_A": 2.38, "In_to_that_A": 2.43, "host_atoms_well_off_their_sites": 1, "over_the_lowest_form_eV": {"r²SCAN": 3.82}}, {"form": "F", "In": {"height_A": 2.69, "neighbours_A": {"Al": [2.7, 2.7, 2.8, 2.81, 2.82, 2.87, 2.88, 3.0], "Rh": [2.78, 2.84, 2.95, 3.11, 3.22, 3.3]}, "next_atom_beyond_those_A": 4.13, "Voronoi_volume_A3": 16.5, "from_the_nearest_Rh_site_A": 0.43}, "emptiest_Rh_site_before_it_was_emptied": {"height_A": 2.08, "neighbours_A": {"Al": [2.53, 2.53, 2.57, 2.57, 2.61, 2.61, 2.73, 2.73], "Rh": [2.89, 2.98, 2.98, 3.02, 3.04]}, "next_atom_beyond_those_A": 4.15, "Voronoi_volume_A3": 13.9}, "nearest_atom_to_that_site_now_A": 2.28, "In_to_that_A": 3.96, "host_atoms_well_off_their_sites": 1, "over_the_lowest_form_eV": {"r²SCAN": 4.19}}], "main_hops": [{"hop": 1, "between_forms": ["A", "B"], "atoms_that_move_A": [["Rh", 2.87], ["In", 1.15]], "In_at_the_top": {"height_A": 0.63, "neighbours_A": {"Rh": [2.5, 2.71, 2.92, 3.17], "Al": [2.68, 2.78, 2.93, 2.93, 3.06, 3.16]}, "next_atom_beyond_those_A": 3.26, "Voronoi_volume_A3": 17.5}, "top_over_its_two_ends_eV": {"r²SCAN": [2.06, 1.31]}, "top_over_the_lowest_form_eV": {"r²SCAN": 2.06}}, {"hop": 2, "between_forms": ["E", "F"], "atoms_that_move_A": [["In", 2.04]], "In_at_the_top": {"height_A": 2.22, "neighbours_A": {"Rh": [2.6, 2.69, 2.7], "Al": [2.61, 2.63, 2.63, 2.8, 3.07, 3.12, 3.15]}, "next_atom_beyond_those_A": 3.54, "Voronoi_volume_A3": 17.5}, "top_over_its_two_ends_eV": {"r²SCAN": [0.47, 0.1]}, "top_over_the_lowest_form_eV": {"r²SCAN": 4.29}}, {"hop": 3, "between_forms": ["C", "D"], "atoms_that_move_A": [["Rh", 3.11]], "Rh_at_the_top": {"height_A": 2.91, "neighbours_A": {"Al": [2.24, 2.28, 2.3, 2.41]}, "next_atom_beyond_those_A": 3.03, "Voronoi_volume_A3": 17.0}, "top_over_its_two_ends_eV": {"r²SCAN": [3.64, 3.36]}, "top_over_the_lowest_form_eV": {"r²SCAN": 5.48}}], "lowest_route_along_[001]": {"hops_in_a_repeat": 5, "repeat_A": {"[001]": 2.98, "[1-30]": 0.0}, "highest_hop": 1, "migration_barrier_eV": {"r²SCAN": 2.06, "PBEsol": 2.1, "RPBE": 1.89}}, "lowest_route_along_[1-30]": {"hops_in_a_repeat": 20, "repeat_A": {"[001]": 2.98, "[1-30]": 9.42}, "highest_hop": 3, "migration_barrier_eV": {"r²SCAN": 5.48, "PBEsol": 5.53, "RPBE": 5.01}}}], "result": {"in the perfect crystal": {"migration_barrier_eV": {"r²SCAN": 3.56, "PBEsol": 3.47, "RPBE": 3.09}}, "along [001]": {"migration_barrier_eV": {"r²SCAN": 2.06, "PBEsol": 2.1, "RPBE": 1.89}}, "along [1-30]": {"migration_barrier_eV": {"r²SCAN": 5.48, "PBEsol": 5.53, "RPBE": 5.01}}, "segregation_energy_eV_negative_if_bound": {"r²SCAN": -3.22, "PBEsol": -3.23, "RPBE": -3.08}, "easiest_top_over_the_lowest_state_in_the_perfect_crystal_eV": {"r²SCAN": -1.16, "PBEsol": -1.13, "RPBE": -1.19}, "easiest_direction_less_the_perfect_crystal_eV": {"r²SCAN": -1.49, "PBEsol": -1.37, "RPBE": -1.2}, "agreement": "The methods agree on the sign. In r²SCAN, PBEsol and RPBE the migration barrier is lower along the boundary. They span 0.29 eV, or 19% of the largest.", "with_the_segregation_energy_counted": {"about": "That difference plus the segregation energy is the change in the activation energy of the flux that this defect carries, while it's dilute and in equilibrium with the perfect crystal. A strongly bound one soon fills its sites, and then gains less. Another defect may carry more.", "easiest_direction_less_the_perfect_crystal_eV": {"r²SCAN": -4.72, "PBEsol": -4.6, "RPBE": -4.28}, "agreement": "The methods agree on the sign. In r²SCAN, PBEsol and RPBE that flux has a lower activation energy along the boundary. They span 0.44 eV, or 9% of the largest."}, "log10_rates": {"about": "The common logarithm of (kT/h) exp(−E/kT), per second, with that migration barrier as E. The prefactor is assumed, and entropies and correlation are left out, so it may be off by a few powers of ten. It's for a defect that is already there.", "at_100_C": {"easiest direction": {"r²SCAN": -14.9, "PBEsol": -15.5, "RPBE": -12.6, "spread": 2.9}, "perfect crystal": {"r²SCAN": -35.2, "PBEsol": -34.0, "RPBE": -28.8, "spread": 6.4}}, "at_400_C": {"easiest direction": {"r²SCAN": -2.3, "PBEsol": -2.6, "RPBE": -1.0, "spread": 1.6}, "perfect crystal": {"r²SCAN": -13.5, "PBEsol": -12.8, "RPBE": -10.0, "spread": 3.5}}}}, "structures": {"of": "In in place of Rh, with one Rh vacancy, at the boundary, relaxed in r²SCAN", "cell_A": [[8.9356, 0.0, 0.0], [0.0, 9.419, 0.0], [0.0, 0.0, 25.4271]], "boundary_at_z_A": 12.71, "symbols": "Al Al Al Al Al Al Al Al Al Al Al Al Al Al Al Rh Rh Rh Rh Rh Rh Rh Rh Rh Al Al Al Al Al Al Al Al Al Al Al Al Al Al Al Al Al Al Al Al Al Al Al Al Al Al Al Al Al Al Al Al Al Al Al Al Al Al Al Al Al Al Al Al Al Al Al Al Al Al Al Al Al Al Al Al Al Al Al Al Al Al Al Rh Rh Rh Rh Rh Rh Rh Rh Rh Rh Rh Rh Rh Rh Rh Rh Rh Rh Rh Rh Rh Rh Rh Rh Rh Rh Rh Rh Rh Rh Rh Rh Rh Rh Rh Rh Rh Rh Rh Rh Rh Rh Rh Rh Rh Rh Rh Rh Rh Rh Rh Rh Rh Rh Rh Rh Rh Rh Rh Rh Rh Rh Rh Rh Rh Rh Rh In", "lowest_form_A": [[1.49, 8.92, 0.0], [1.49, 6.07, 1.3], [1.49, 3.24, 1.94], [1.49, 3.24, 23.49], [1.49, 6.07, 24.12], [4.47, 8.92, 0.0], [4.47, 6.07, 1.3], [4.47, 3.24, 1.94], [4.47, 3.24, 23.49], [4.47, 6.07, 24.12], [7.45, 8.92, 0.0], [7.45, 6.07, 1.3], [7.45, 3.24, 1.94], [7.45, 3.24, 23.49], [7.45, 6.07, 24.12], [0.0, 4.36, 0.0], [0.0, 1.32, 1.29], [0.0, 1.32, 24.13], [2.98, 4.36, 0.0], [2.98, 1.32, 1.29], [2.98, 1.32, 24.13], [5.96, 4.36, 0.0], [5.96, 1.32, 1.29], [5.96, 1.32, 24.13], [1.49, 0.45, 3.06], [1.49, 7.06, 3.97], [1.49, 4.2, 4.95], [1.49, 1.41, 5.88], [1.49, 8.0, 6.84], [1.49, 5.21, 7.76], [1.48, 2.36, 8.74], [1.44, 8.96, 9.7], [1.5, 6.15, 10.71], [1.51, 3.36, 11.41], [1.6, 0.74, 12.72], [1.51, 3.36, 14.03], [1.5, 6.15, 14.72], [1.45, 8.96, 15.73], [1.49, 2.36, 16.69], [1.49, 5.21, 17.67], [1.49, 8.0, 18.59], [1.49, 1.41, 19.55], [1.49, 4.2, 20.48], [1.49, 7.06, 21.46], [1.49, 0.45, 22.37], [4.47, 0.45, 3.06], [4.47, 7.06, 3.97], [4.47, 4.2, 4.95], [4.47, 1.41, 5.88], [4.47, 8.0, 6.85], [4.47, 5.22, 7.76], [4.47, 2.35, 8.73], [4.47, 8.95, 9.68], [4.47, 6.2, 10.78], [4.47, 3.36, 11.41], [4.47, 0.51, 12.72], [4.47, 3.36, 14.02], [4.47, 6.2, 14.65], [4.47, 8.95, 15.74], [4.47, 2.35, 16.7], [4.47, 5.22, 17.67], [4.47, 8.0, 18.58], [4.47, 1.41, 19.55], [4.47, 4.2, 20.48], [4.47, 7.06, 21.46], [4.47, 0.45, 22.37], [7.44, 0.45, 3.06], [7.45, 7.06, 3.97], [7.44, 4.2, 4.95], [7.44, 1.41, 5.88], [7.45, 8.0, 6.84], [7.45, 5.21, 7.76], [7.45, 2.35, 8.74], [7.49, 8.96, 9.7], [7.43, 6.15, 10.71], [7.43, 3.36, 11.41], [7.34, 0.74, 12.71], [7.43, 3.36, 14.03], [7.44, 6.15, 14.72], [7.5, 8.96, 15.73], [7.45, 2.36, 16.69], [7.45, 5.21, 17.67], [7.45, 8.0, 18.59], [7.45, 1.41, 19.55], [7.45, 4.2, 20.48], [7.45, 7.06, 21.46], [7.45, 0.45, 22.37], [0.0, 7.96, 2.08], [0.0, 5.1, 3.05], [0.0, 2.35, 4.03], [-0.0, 8.94, 4.96], [-0.0, 6.11, 5.85], [-0.0, 3.3, 6.86], [-0.0, 0.48, 7.78], [-0.0, 7.08, 8.72], [-0.0, 4.33, 9.66], [-0.0, 1.44, 10.65], [0.0, 5.02, 12.72], [0.0, 1.45, 14.78], [0.0, 4.33, 15.78], [0.0, 7.08, 16.71], [0.0, 0.48, 17.65], [0.0, 3.3, 18.57], [0.0, 6.11, 19.58], [0.0, 8.93, 20.46], [0.0, 2.35, 21.4], [0.0, 5.1, 22.38], [-0.0, 7.96, 23.35], [2.98, 7.96, 2.08], [2.98, 5.1, 3.06], [2.98, 2.35, 4.02], [2.98, 8.93, 4.96], [2.98, 6.12, 5.87], [2.98, 3.3, 6.85], [2.98, 0.48, 7.77], [2.97, 7.07, 8.71], [2.99, 4.3, 9.64], [2.98, 1.44, 10.63], [2.9, 8.08, 11.43], [2.98, 5.1, 12.72], [2.91, 8.08, 14.0], [2.98, 1.44, 14.8], [2.99, 4.3, 15.79], [2.97, 7.07, 16.72], [2.98, 0.48, 17.66], [2.98, 3.3, 18.58], [2.98, 6.12, 19.56], [2.98, 8.93, 20.47], [2.98, 2.35, 21.4], [2.98, 5.11, 22.37], [2.98, 7.96, 23.35], [5.96, 7.96, 2.08], [5.96, 5.1, 3.06], [5.96, 2.35, 4.02], [5.96, 8.93, 4.96], [5.96, 6.12, 5.87], [5.96, 3.3, 6.85], [5.96, 0.48, 7.77], [5.96, 7.07, 8.71], [5.95, 4.3, 9.64], [5.96, 1.44, 10.63], [6.03, 8.08, 11.43], [5.96, 5.1, 12.72], [6.04, 8.08, 14.0], [5.96, 1.44, 14.8], [5.95, 4.3, 15.79], [5.97, 7.07, 16.72], [5.96, 0.48, 17.66], [5.96, 3.3, 18.58], [5.96, 6.12, 19.56], [5.96, 8.93, 20.47], [5.96, 2.35, 21.4], [5.96, 5.11, 22.37], [5.96, 7.96, 23.35], [0.01, 7.81, 12.72]], "top_of_the_easiest_route_A": [[1.49, 8.92, 0.0], [1.49, 6.07, 1.3], [1.49, 3.24, 1.94], [1.49, 3.24, 23.49], [1.49, 6.07, 24.12], [4.47, 8.92, 0.0], [4.47, 6.07, 1.3], [4.47, 3.24, 1.94], [4.47, 3.24, 23.49], [4.47, 6.07, 24.12], [7.45, 8.92, 0.0], [7.45, 6.07, 1.3], [7.45, 3.24, 1.94], [7.45, 3.24, 23.49], [7.45, 6.07, 24.12], [0.0, 4.36, 0.0], [0.0, 1.32, 1.29], [0.0, 1.32, 24.13], [2.98, 4.36, 0.0], [2.98, 1.32, 1.29], [2.98, 1.32, 24.13], [5.96, 4.36, 0.0], [5.96, 1.32, 1.29], [5.96, 1.32, 24.13], [1.48, 0.44, 3.05], [1.47, 7.05, 3.97], [1.47, 4.2, 4.94], [1.46, 1.4, 5.87], [1.45, 7.98, 6.85], [1.45, 5.2, 7.76], [1.45, 2.33, 8.74], [1.46, 8.94, 9.73], [1.51, 6.11, 10.74], [1.44, 3.34, 11.4], [1.56, 0.77, 12.66], [1.55, 3.32, 14.02], [1.58, 5.99, 14.71], [1.56, 9.12, 16.03], [1.52, 2.39, 16.71], [1.53, 5.22, 17.67], [1.53, 8.0, 18.61], [1.52, 1.43, 19.57], [1.51, 4.21, 20.48], [1.5, 7.07, 21.46], [1.5, 0.45, 22.37], [4.46, 0.44, 3.05], [4.45, 7.05, 3.97], [4.45, 4.2, 4.94], [4.44, 1.4, 5.86], [4.43, 7.99, 6.83], [4.43, 5.2, 7.75], [4.42, 2.33, 8.7], [4.38, 8.94, 9.7], [4.41, 6.17, 10.79], [4.45, 3.33, 11.41], [4.41, 0.46, 12.72], [4.51, 3.34, 14.02], [4.48, 6.23, 14.61], [4.48, 8.95, 15.71], [4.51, 2.36, 16.7], [4.5, 5.24, 17.66], [4.51, 8.0, 18.57], [4.52, 1.43, 19.57], [4.49, 4.22, 20.48], [4.49, 7.06, 21.46], [4.48, 0.45, 22.37], [7.44, 0.44, 3.06], [7.43, 7.05, 3.97], [7.43, 4.19, 4.94], [7.42, 1.4, 5.88], [7.42, 7.98, 6.84], [7.41, 5.2, 7.74], [7.41, 2.34, 8.72], [7.39, 8.97, 9.62], [7.29, 6.05, 10.61], [7.4, 3.36, 11.4], [7.25, 0.85, 12.72], [7.46, 3.38, 14.02], [7.53, 6.2, 14.68], [7.59, 8.95, 15.68], [7.47, 2.36, 16.69], [7.48, 5.24, 17.66], [7.48, 8.0, 18.57], [7.45, 1.43, 19.57], [7.47, 4.22, 20.48], [7.46, 7.06, 21.46], [7.46, 0.45, 22.37], [-0.01, 7.96, 2.08], [-0.01, 5.1, 3.05], [-0.02, 2.34, 4.02], [-0.02, 8.93, 4.96], [-0.02, 6.1, 5.86], [-0.03, 3.29, 6.85], [-0.03, 0.46, 7.78], [-0.04, 7.07, 8.76], [-0.04, 4.31, 9.64], [-0.06, 1.4, 10.64], [0.02, 5.07, 12.71], [0.04, 1.45, 14.78], [0.03, 4.3, 15.78], [0.07, 7.09, 16.68], [0.01, 0.51, 17.71], [0.02, 3.32, 18.58], [0.03, 6.13, 19.56], [0.02, 8.94, 20.48], [0.02, 2.36, 21.41], [0.01, 5.11, 22.37], [0.01, 7.96, 23.35], [2.97, 7.96, 2.08], [2.97, 5.1, 3.06], [2.96, 2.34, 4.02], [2.95, 8.93, 4.96], [2.95, 6.11, 5.87], [2.94, 3.29, 6.84], [2.94, 0.46, 7.76], [2.93, 7.05, 8.73], [2.95, 4.27, 9.63], [2.93, 1.44, 10.62], [2.87, 8.05, 11.57], [3.0, 5.01, 12.7], [1.2, 8.17, 14.0], [3.02, 1.4, 14.81], [3.04, 4.3, 15.79], [3.02, 7.09, 16.66], [3.05, 0.51, 17.72], [3.02, 3.32, 18.59], [3.0, 6.12, 19.57], [3.01, 8.94, 20.48], [3.0, 2.36, 21.41], [2.99, 5.11, 22.37], [2.98, 7.96, 23.35], [5.95, 7.96, 2.08], [5.95, 5.1, 3.06], [5.94, 2.34, 4.01], [5.94, 8.93, 4.95], [5.93, 6.11, 5.86], [5.93, 3.28, 6.83], [5.91, 0.46, 7.75], [5.91, 7.06, 8.68], [5.9, 4.26, 9.6], [5.9, 1.44, 10.6], [5.94, 8.07, 11.4], [5.97, 5.13, 12.74], [6.04, 8.1, 13.99], [5.98, 1.44, 14.81], [5.99, 4.31, 15.79], [6.01, 7.09, 16.69], [6.0, 0.48, 17.66], [5.99, 3.32, 18.58], [5.98, 6.13, 19.55], [5.98, 8.94, 20.47], [5.98, 2.36, 21.42], [5.97, 5.11, 22.36], [5.96, 7.96, 23.35], [-0.38, 7.9, 12.08]]}, "notes_on_the_results": {"doubts": ["For In in place of Rh, with one Rh vacancy, at the boundary: its route along [1-30] passes a form with an atom on another element's site, and such routes weren't sought systematically."]}, "run_times": ["search for forms and paths on the learned potential PET-MAD (155 atoms): 3,763 s on 16 vCPUs (AMD EPYC 9755).", "force constants on the learned potential PET-MAD, from which DFT's optimiser starts, 12 runs (155 atoms): 37 to 151 s each on 8 vCPUs (AMD EPYC 9755).", "r²SCAN relaxations of forms, paths and saddles in the DFT code, 12 runs (155 atoms): 22 to 99 s each on one H100.", "search for forms and paths on the learned potential PET-MAD, 9 runs (127 to 155 atoms): 2 to 681 s each on 8 vCPUs (AMD EPYC 9755).", "r²SCAN single point, with a search for lower electronic states, in the DFT code, 13 runs (127 to 155 atoms): 30 to 50 s each on one H100.", "PBEsol stresses of the perfect crystal, for its lattice, in the DFT code (2 atoms): 10 s on 16 vCPUs (AMD EPYC).", "PBEsol single point, with a search for lower electronic states, in the DFT code, 5 runs (127 to 155 atoms): 21 to 30 s each on one H100.", "RPBE stresses of the perfect crystal, for its lattice, in the DFT code (2 atoms): 8 s on 16 vCPUs (AMD EPYC).", "RPBE single point, with a search for lower electronic states, in the DFT code, 5 runs (127 to 155 atoms): 21 to 26 s each on one H100.", "r²SCAN single point, with a search for lower electronic states, in the DFT code (156 atoms): 38 s on one H200.", "PBEsol single point, with a search for lower electronic states, in the DFT code (156 atoms): 18 s on one H200.", "RPBE single point, with a search for lower electronic states, in the DFT code (156 atoms): 21 s on one H200.", "r²SCAN relaxations of forms, paths and saddles in the DFT code, 5 runs (127 atoms): 235 to 772 s each on 8 vCPUs (AMD EPYC 9755).", "r²SCAN single point, with a search for lower electronic states, in the DFT code (128 atoms): 207 s on 16 vCPUs (AMD EPYC).", "PBEsol single point, with a search for lower electronic states, in the DFT code (128 atoms): 87 s on 16 vCPUs (AMD EPYC).", "RPBE single point, with a search for lower electronic states, in the DFT code (128 atoms): 80 s on 16 vCPUs (AMD EPYC)."]}